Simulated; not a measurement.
{"formula": "Y2FeSbO7", "space_group": "Imma", "property": "effective masses", "method": {"name": "r²SCAN+U without spin–orbit coupling or phonons, as the bare bands' conductivity masses, averaged over each edge's carriers at 300 K", "program": "The DFT code and BoltzTraP2 26.3.1"}, "notes": ["A carrier's mass is the harmonic mean over directions.", "The distance to the next band is the least at one k-point, among the states within 0.1 eV of the edge.", "The moments are held in their order, which a real crystal may have lost at 300 K. Another order, even of nearly the same energy, can halve or double a heavy mass.", "These masses can depend strongly on the U, and with the same U two codes differed by a quarter in one of our tests. Real carriers in such a crystal may hop as small polarons, which are left out.", "Coordinates of k are in the reciprocal axes of the conventional cell.", "The remaining notes are on the crystal's structure and ground state.", "In our tests on oxides, the gap in r²SCAN with a U missed measured ones by 0.5 eV on average, and was about as often too wide as too narrow.", "r²SCAN+U can choose the wrong magnetic order, or give one to a crystal that really has none."], "caution": "Some of these results are doubtful; see the notes after them.", "values": {"electron_mass_mₑ": 4.9, "electron_masses_by_direction_mₑ": {"along c": 4.4, "along b": 4.5, "along a": 6.3}, "electron_density_of_states_mass_mₑ": 3.4, "effective_density_of_conduction_states_at_300_K_per_cm3": 1.5e+20, "conduction_bottom_at": "Γ", "distance_to_the_next_conduction_band_of_its_spin_eV": 0.25, "hole_mass_mₑ": 2.8, "hole_masses_by_direction_mₑ": {"along a": 1.6, "along b": 3.2, "along c": 7.7}, "hole_density_of_states_mass_mₑ": 5.5, "effective_density_of_valence_states_at_300_K_per_cm3": 3.3e+20, "valence_top_at": "near k = (0.5, 0.44, 0.47)", "distance_to_the_next_valence_band_of_its_spin_eV": 0.54}, "structure": {"cell": {"a": 7.187, "b": 7.31, "c": 10.213}, "sites": [["Y", "4a", 0, 0, 0], ["Y", "4c", 0.25, 0.25, 0.25], ["Fe", "4d", 0.25, 0.25, 0.75], ["Sb", "4b", 0, 0, 0.5], ["O", "4e", 0, 0.25, 0.1268], ["O", "4e", 0, 0.25, 0.4219], ["O", "4e", 0, 0.25, 0.8377], ["O", "16j", 0.2037, 0.0354, 0.6256]], "relaxed_in": "r²SCAN+U (U = 2.5 eV on Fe)", "starting_structure": "a calculated one from the Materials Project"}, "ground_state": {"method": "r²SCAN+U", "program": "dft", "energy_above_hull_meV_per_atom": 0, "magnetic_order": "antiferromagnetic"}, "notes_on_the_results": {"on_the_method": {"known_error": "We have no test on magnets or on bands as narrow as its electrons', whose masses depend strongly on the functional and the U, and whose real carriers often hop as small polarons."}}, "run_times": {"this_property": ["r²SCAN+U single point with band energies, 6 runs (22 atoms, 144 k-points, spin-polarised): from 19 s (bands at 57 k-points) to 91 s (bands at 294 k-points) on 16 vCPUs (AMD EPYC), summing to 5.5 min.", "BoltzTraP2, band interpolation and Boltzmann transport (22 atoms, 8 bands, 570 irreducible k-points): 10 s on 4 vCPUs (AMD EPYC).", "Together these used 89 vCPU-minutes."]}}